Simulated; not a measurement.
{"formula": "Ca8Pd2Zn", "space_group": "Cm", "property": "relaxed structure and formation energy", "method": {"name": "r²SCAN", "program": "dft", "known_error": "On alloys and other crystals with few anions or none in our tests, it missed measured formation enthalpies by 0.05 eV per atom and volumes by 1.5% on average. Its competing phases and elements may have used any of our builds. Put on one zero, their energies agreed within 0.13 meV per atom in nine of ten, but about one magnetic run in fifty ended in another state."}, "notes": ["The hull is built from a list of measured and predicted phases of these elements, in the same method. Most of those were relaxed by a learned potential and then loosely by DFT, which in a few left the potential's cell as it was.", "In our tests the cohesive energies of 22 transition metals missed by 0.4 eV per atom on average, and a compound carries its elements' errors in proportion.", "The states at the Fermi level are averaged over about 0.1 eV.", "A label such as Ca1 counts that element's sites, in the structure's order.", "The formation energy is relative to fcc Ca, fcc Pd (ferromagnetic in r²SCAN, unlike the real metal; the moments lower that metal by about 10 meV per Pd atom) and hcp Zn.", "Our list of phases has no other structure of this formula, so none was compared."], "caution": "Some of these results are doubtful; see the notes after them.", "values": {"formation_energy_eV_per_atom": -0.282, "energy_above_hull_meV_per_atom": 73, "cohesive_energy_eV_per_atom": 2.68, "band_gap_eV": 0.0, "states_at_fermi_level_per_eV_per_atom": 0.74, "unenhanced_sommerfeld_coefficient_mJ_per_K2_per_mol_of_atoms": 1.74, "density_g_per_cm3": 2.86, "volume_Å3_per_atom": 31.6, "magnetic_order": "none", "dimensions_of_bonding": 3, "is_polar": true, "nearest_neighbours_Å": {"Ca–Pd": 2.97, "Ca–Zn": 3.19}, "neighbours": {"Ca1": "2 Pd at 3.13 Å, 1 Zn at 3.27 Å and 10 Ca at 3.58 to 4.12 Å", "Ca2, Ca4 and Ca5": "2 Pd at 2.97 to 3.11 Å, 1 Zn at 3.31 to 3.39 Å and 8 Ca at 3.49 to 4.02 Å", "Ca3": "2 Pd at 3.17 and 3.21 Å, 1 Zn at 3.19 Å and 8 Ca at 3.61 to 4.02 Å", "Pd": "8 Ca at 2.97 to 3.21 Å [square antiprism]", "Zn": "8 Ca at 3.19 to 3.39 Å"}, "lowest_mixture_of_other_formulas": [{"formula": "Ca3Pd", "space_group": "Pnma", "share_of_atoms": 0.727, "formation_energy_eV_per_atom": -0.424, "structure_is_from": "the Materials Project"}, {"formula": "Ca2Zn", "space_group": "I4/mmm", "share_of_atoms": 0.273, "formation_energy_eV_per_atom": -0.171, "structure_is_by_analogy": true}], "energy_above_that_mixture_meV_per_atom": 73}, "structure": {"cell": {"a": 9.016, "b": 13.32, "c": 6.001, "beta": 105.3}, "sites": [["Ca", "2a", 0, 0, 0], ["Ca", "2a", 0.2578, 0, 0.6096], ["Ca", "4b", 0.1257, 0.2672, 0.8013], ["Ca", "4b", 0.3279, 0.3677, 0.3877], ["Ca", "4b", 0.4271, 0.1332, 0.2075], ["Pd", "4b", 0.1295, 0.1863, 0.3066], ["Zn", "2a", 0.6277, 0, 0.9236]], "relaxed_in": "r²SCAN", "before_relaxation": {"source": "a calculated one from the Alexandria database", "space_group": "Cm", "cell": {"a": 9.042, "b": 13.362, "c": 6.003, "beta": 105.37}, "sites": [["Ca", "2a", 0, 0, 0], ["Ca", "2a", 0.2554, 0, 0.6105], ["Ca", "4b", 0.1246, 0.2668, 0.8021], ["Ca", "4b", 0.3274, 0.3682, 0.389], ["Ca", "4b", 0.4255, 0.1326, 0.208], ["Pd", "4b", 0.1284, 0.1863, 0.3072], ["Zn", "2a", 0.6268, 0, 0.9246]]}}, "notes_on_the_results": {"notes": ["DFT reaches this structure both by itself and after a learned potential has taken the relaxation's first steps. No distortion of lower symmetry was looked for, except any that an order of spins or orbitals brings, so the crystal may be unstable against one.", "In a separate calculation of its elastic constants at 0 K, a strain lowered the structure's energy, so it came out mechanically unstable. These values are for it undistorted.", "No moments survive from a start with parallel spins. The first, coarse run had moments, which died in the relaxation."]}, "run_times": {"relaxation_and_ground_state": ["The learned potential PET-MAD, first guess at the structure, which DFT may not use (11 atoms): 25 s on 4 vCPUs (AMD EPYC).", "r²SCAN single point, 3 runs (11 atoms): from 26 s (96 k-points, light settings) to 92 s (30 k-points, spin-polarised) on 4 vCPUs (AMD EPYC), summing to 3.3 min.", "r²SCAN single point, 2 runs (11 atoms): 28 s (288 k-points) and 28 s (96 k-points, spin-polarised, light settings) on 16 vCPUs (AMD EPYC).", "r²SCAN relaxation, 3 runs (11 atoms): from 11 s (54 k-points, 3 steps) to 98 s (135 k-points, spin-polarised, 5 steps) on 16 vCPUs (AMD EPYC), summing to 3.4 min.", "r²SCAN single point with band energies (11 atoms, 150 k-points, bands at 186 k-points): 30 s on 16 vCPUs (AMD EPYC).", "Together these used 92 vCPU-minutes."]}}